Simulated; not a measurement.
{"formula": "K4SmHo3Se8", "space_group": "R-3m", "property": "refractive index and optical absorption", "method": {"name": "r²SCAN+rVV10 by independent particles, moved to HSE06's gap, without excitons, local fields, phonons or spin–orbit coupling", "program": "our DFT code", "known_error": "We have no test with 4f electrons held in the core, and in our tests on 54 other crystals with direct gaps over 1.2 eV, it missed the refractive index measured below the gap by 3% on average."}, "notes": ["The 4f electrons of Sm and Ho are held in the core, so every transition from or to them is missing, and the real crystal can absorb light below these onsets.", "The onsets share the error of HSE06's gap. In our tests on six semiconductors with 4f electrons in the core, HSE06's gap was narrower than the measured one, mostly an edge of absorption, by 0.35 eV on average and by up to 0.6.", "The remaining notes are on the crystal's structure and ground state.", "Sm and Ho are calculated as trivalent, with their 4f electrons held in the core, so those moments and levels are left out. Their PAW files are pslibrary's, regenerated with an added f projector that was set by agreement with VASP.", "Sm's empty 4f level may really lie below the conduction band, and narrow the gap.", "The gap in r²SCAN+rVV10 is usually too narrow, unless a real 4f level lies inside it."], "values": {"refractive_index_at_long_wavelengths": 2.29, "electronic_permittivity": 5.23, "refractive_index_at_589_nm": 2.43, "refractive_index_at_589_nm_by_polarisation": {"across c": 2.49, "along c": 2.31}, "birefringence_at_long_wavelengths": 0.127, "birefringence_at_589_nm": 0.177, "abbe_number": null, "onset_of_direct_absorption_at_1_per_μm_eV": 3.43, "onset_above_band_gap_eV": 0.75, "onset_of_direct_absorption_at_10_per_μm_eV": 3.56, "direct_absorption_at_589_nm_per_μm": 0, "efficiency_of_an_ideal_solar_cell_0.5_μm_thick_by_direct_absorption_percent": 1.8}, "structure": {"cell": {"a": 8.348, "c": 22.663}, "sites": [["K", "3a", 0, 0, 0], ["K", "9e", 0.5, 0, 0], ["Sm", "3b", 0, 0, 0.5], ["Ho", "9d", 0.5, 0, 0.5], ["Se", "6c", 0, 0, 0.2353], ["Se", "18h", 0.1639, 0.8361, 0.0972]], "relaxed_in": "r²SCAN+rVV10", "starting_structure": "a calculated one from the Alexandria database"}, "ground_state": {"method": "r²SCAN+rVV10", "program": "our DFT code", "energy_above_hull_meV_per_atom": 2, "magnetic_order_without_4f_moments": "none"}, "notes_on_the_results": {"notes": ["Every transition is moved up by 0.47 eV, which makes the least direct gap 2.68 eV, as in HSE06. That is also its band gap. The calculated cell is nearly 4 copies of a smaller one, whose bands it folds together, so the least direct gap here may be an indirect gap of that smaller cell.", "The transition across r²SCAN+rVV10's least direct gap, at Γ in this cell's folded zone, is weak: its Kane energy 2|p|²/m is 0.02 eV, as a mean over polarisations (0.02 across c and 0.00 along c). Several states lie at each end, and the Kane energy is summed over those at one end. The first transition at that point whose mean Kane energy is 1 eV or more lies 0.76 eV higher.", "Direct absorption that is under 1 per μm, but can still matter in a thick piece, begins at the least direct gap of 2.68 eV.", "Some polarisation reaches 1 per μm at 3.42 eV, and at 3.52 eV all of them do, a spread of 0.10 eV. By axis, it is first reached at 3.42 eV across c and 3.52 eV along c.", "Up to 10 eV, the mean ε₂, smoothed by 0.1 eV, has peaks of 9.1 at 4.1 eV, 8.1 at 6.6 eV and 8.2 at 7.6 eV.", "The mean index rises by 0.1312 from 656 to 486 nm, for an Abbe number of 10.9, which doesn't count, since the crystal absorbs at or near those wavelengths.", "Sunlight (AM1.5G) offers 4.1 mA/cm² above the band gap of 2.68 eV, of which a film 500 nm thick on a mirror, with no reflection at its front, absorbs 0.8. With only the radiative loss of a perfect absorber with that gap, a film's efficiency would be 1.8%."]}, "run_times": {"this_property": ["Our DFT code, HSE06 single point with band energies (16 atoms, 25 k-points, bands at 2 k-points): 2.9 min on 16 vCPUs (Intel Xeon).", "Our DFT code, r²SCAN+rVV10 single point with independent-particle optics (16 atoms, 50 k-points, 205 bands, k·p interpolation between the k-points): 3.4 min on 4 vCPUs (Intel Xeon).", "Our DFT code, r²SCAN+rVV10 single point with independent-particle optics (16 atoms, 50 k-points, 1 k-point for the optics, 50 empty bands): 74 s on 4 vCPUs (Intel Xeon).", "Together these used 65 vCPU-minutes."]}}